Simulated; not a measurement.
{"material": "amorphous SiO₂/largely crystalline HfO₂ with an oxide layer of 75% Pm and 25% W", "family": "dipole layers between amorphous silica and largely crystalline hafnia", "design": {"dopant": "W", "codopant": "Pm", "share": 75}, "added_cations_1e14_per_cm2": {"Pm": 5.44, "W": 1.81}, "method": "Learned potentials made this structure. NEP89 quenched the two films, and PET-MAD relaxed them, and then, with every mass set to 25 u, melted the middle of the stack at 5000 K, held it at 3200 K for 4.5 ps, cooled it to 1400 K in 9 ps and then to 100 K, and relaxed it. r²SCAN in our DFT code at 500 eV (PAW, Γ point, dipole correction) then relaxed it for up to 12 steps, towards 0.12 eV/Å. Atoms tagged 0 stayed where the potentials put them, and those tagged 2 moved as one body. The undoped stacks' and crystalline oxides' values were calculated beforehand in our DFT code, with the same PAW files. A threshold shift is the vacuum step of a blank, which is the same stack with a layer of HfO₂, less this stack's. The learned potential is poor for open 4f shells, so it melted La in place of Pm, and only the DFT relaxation tells the two apart. There Pm is trivalent, with its 4f electrons held in the core, so their levels are left out of the gap.", "check_against_measurements": "This method missed its check: for six elements, differences between mean shifts were 0.32 V off, where 0.25 was allowed and predicting no change gives 0.44. That supports a large change's direction, and not its size. The other quantities are unchecked. No measured shift was compared for Pm. No measured shift was compared for W.", "limits": "There is no silicon channel, gate metal or fixed charge, and the layer was put at the interface by hand. The potentials have no explicit long-range electrostatics. PET-MAD's energies favour large dipoles more than r²SCAN's do, so it probably exaggerates differences between layers. The slab's free faces can set its gap. The melt's height is fixed by an assumed volume for each oxide, which the added thickness mostly repeats.", "note": "This is one small glass. Its step scatters from glass to glass by 0.6 to 1.2 V, depending on the layer, so only the mean of many is a prediction. A state's shares are as our DFT code divides it among the atoms, and another division would give other shares.", "caution": "Some of these results are doubtful; see the notes after them.", "zero_of_the_shifts": "The blank only adds HfO₂ to HfO₂, which should shift nothing, yet its vacuum step lies 0.26 ± 0.05 V from that of the stack with no layer, for an unknown cause. So the zero of these shifts is unsure by about that much, and those from the blank were mostly more negative than the measured ones.", "threshold_shift_of_all_cells_V": {"mean": -0.418, "standard_error": 0.075, "cells": 128, "mean_from_the_stack_with_no_layer": -0.153}, "r2SCAN": {"vacuum_step_hafnia_less_silica_eV": -1.617, "slab_gap_eV": 2.959, "highest_filled_state_shares": {"O": 0.94, "Si": 0.02, "Hf": 0.01, "W": 0.0, "Pm": 0.02}, "lowest_empty_state_shares": {"O": 0.37, "Si": 0.01, "Hf": 0.05, "W": 0.56, "Pm": 0.01}, "threshold_shift_V": 0.563, "largest_force_left_eV_per_angstrom": 1.444, "dopants": {"Pm": {"effective_coordination_number": 5.6, "oxygen_bond_angstrom": 2.372, "share_of_its_oxygens_on_Si": 0.23, "share_of_its_oxygens_on_Hf": 0.58}, "W": {"effective_coordination_number": 4.67, "oxygen_bond_angstrom": 1.845, "share_of_its_oxygens_on_Si": 0.3, "share_of_its_oxygens_on_Hf": 0.2}}, "Si_O_Si_bridges": 44, "oxygens_on_one_Si": 8, "O_O_bonds": 0}, "structure_from_the_learned_potentials": {"cell_angstrom": [10.5, 10.5, 30.0], "elements": "O Si O O O Si Si Si Si O O Si O O Si O O Si O O O Si O O O O O Si Si Si O O O O O Si O Si O Si O O O Si Si O O O Si Si O O Si O Si O O O O O O Si O O Si O O O O O O Si Hf O O Hf O Hf O Hf O O Hf O Hf O O O O O Hf Hf Hf O O Hf O O O Hf O Hf O Hf O O O O Hf Hf Hf Hf O Hf O O O Hf O O O O O Hf O Hf O O O O Hf O O O O Hf O O O O O Hf O O O O O O W O Pm O Pm Pm O O O O Pm O O W Pm O Pm O O", "tags": "00010110100001111010110111100011010001011100000110011110100001100101011122221121112222111111222122112222111122111222211221212211111221112122221111111111111111111111111", "positions_angstrom": [[9.705, 2.914, 5.401], [5.353, 4.503, 6.812], [2.316, 9.972, 5.926], [5.686, 3.781, 10.748], [0.91, 6.389, 7.741], [6.151, 1.282, 12.974], [6.951, 10.09, 10.791], [0.956, 6.766, 6.142], [0.258, 6.842, 11.148], [6.154, 0.969, 8.007], [7.594, 1.298, 5.839], [10.492, 2.656, 8.551], [0.578, 3.699, 7.456], [7.689, 8.714, 10.352], [4.434, 2.732, 11.016], [1.382, 7.274, 10.048], [1.774, 9.976, 10.731], [9.18, 1.547, 6.178], [5.502, 10.05, 10.084], [6.654, 5.392, 6.432], [9.287, 6.667, 10.47], [1.586, 9.175, 12.181], [1.204, 1.643, 8.929], [1.731, 8.83, 15.964], [5.321, 7.574, 13.066], [4.802, 1.691, 12.204], [9.419, 1.974, 12.33], [7.882, 5.614, 7.438], [3.874, 9.891, 6.462], [2.011, 6.292, 8.927], [6.706, 10.303, 12.414], [6.626, 6.22, 10.201], [5.508, 2.968, 6.295], [0.923, 5.452, 11.783], [10.183, 0.298, 5.828], [0.75, 9.684, 6.391], [4.953, 0.424, 5.76], [7.884, 7.201, 9.776], [9.308, 1.839, 7.776], [2.403, 4.887, 11.269], [1.351, 10.039, 13.591], [3.032, 3.411, 11.525], [0.666, 5.363, 5.319], [6.073, 1.426, 6.442], [3.725, 6.947, 6.624], [9.153, 5.271, 6.593], [5.13, 4.514, 8.433], [2.268, 4.88, 9.637], [9.191, 1.595, 10.783], [10.303, 4.247, 6.134], [4.221, 5.457, 6.167], [9.719, 2.933, 9.965], [0.896, 0.091, 9.439], [7.461, 3.296, 15.348], [6.285, 4.736, 9.572], [3.804, 10.355, 8.026], [9.335, 4.435, 13.958], [2.442, 7.147, 5.688], [4.506, 8.368, 6.387], [0.769, 9.697, 8.024], [0.193, 8.203, 5.925], [3.851, 7.041, 12.922], [9.993, 0.276, 10.245], [7.91, 7.113, 8.088], [4.909, 0.551, 8.976], [0.274, 8.145, 12.149], [7.689, 4.542, 8.659], [4.229, 1.843, 9.679], [3.37, 6.848, 8.221], [1.628, 0.901, 15.921], [7.676, 1.025, 10.463], [2.221, 10.167, 15.059], [0.845, 6.51, 24.242], [0.836, 2.508, 22.674], [0.844, 5.033, 22.858], [4.343, 1.256, 24.255], [2.537, 1.169, 20.705], [6.159, 9.835, 18.914], [2.594, 5.359, 24.675], [0.824, 2.217, 20.558], [5.947, 10.425, 17.058], [4.351, 5.934, 19.158], [6.092, 3.919, 23.148], [6.095, 0.108, 24.681], [0.841, 1.253, 24.254], [7.841, 10.286, 22.86], [6.109, 8.85, 20.964], [9.375, 0.066, 17.259], [2.584, 8.85, 20.93], [7.78, 6.014, 18.753], [1.228, 7.293, 17.173], [4.197, 2.318, 20.587], [7.843, 6.509, 24.245], [4.339, 7.757, 22.667], [0.843, 10.288, 22.853], [6.099, 4.846, 19.214], [2.591, 2.55, 24.629], [7.838, 2.509, 22.669], [9.622, 4.484, 17.153], [9.45, 10.188, 19.261], [6.095, 7.799, 24.622], [7.842, 1.258, 24.253], [4.344, 10.284, 22.866], [2.593, 3.918, 23.153], [9.664, 8.89, 20.947], [4.889, 0.79, 19.562], [4.088, 3.412, 18.927], [5.631, 4.64, 17.182], [6.092, 9.171, 23.15], [9.592, 9.174, 23.139], [2.605, 4.884, 19.341], [9.544, 4.847, 19.116], [0.898, 6.077, 18.846], [4.343, 6.504, 24.25], [2.586, 7.802, 24.62], [9.585, 2.554, 24.631], [7.838, 7.759, 22.66], [0.846, 7.511, 20.539], [2.559, 3.698, 21.03], [9.594, 5.364, 24.672], [4.342, 5.033, 22.859], [7.843, 3.498, 18.995], [9.593, 7.804, 24.61], [4.377, 7.468, 20.549], [4.339, 2.505, 22.67], [2.591, 9.17, 23.145], [9.598, 6.359, 20.605], [2.791, 5.751, 16.987], [7.618, 0.725, 19.445], [7.924, 8.714, 18.94], [7.85, 7.442, 20.502], [9.594, 0.11, 24.67], [6.093, 5.358, 24.673], [0.811, 8.611, 18.738], [0.888, 3.54, 18.994], [7.964, 2.322, 20.596], [2.588, 0.107, 24.674], [9.462, 1.586, 14.888], [7.842, 5.036, 22.857], [0.845, 7.758, 22.656], [6.09, 2.55, 24.624], [9.591, 3.921, 23.154], [6.183, 6.268, 20.75], [0.667, 0.912, 18.917], [6.106, 0.974, 14.536], [6.064, 3.407, 20.905], [4.324, 3.875, 15.138], [7.932, 8.136, 15.112], [8.593, 2.85, 13.933], [2.871, 8.278, 12.52], [8.107, 5.826, 15.972], [3.459, 6.35, 14.422], [5.622, 2.157, 16.42], [9.637, 9.438, 15.31], [9.586, 3.658, 20.941], [10.075, 7.164, 16.319], [3.779, 10.155, 14.914], [5.65, 6.67, 15.773], [0.04, 2.188, 16.956], [7.083, 2.605, 12.82], [3.548, 5.884, 11.818], [4.304, 5.469, 15.903], [5.797, 9.01, 14.813], [4.47, 8.607, 18.873], [2.716, 10.2, 18.92], [2.534, 6.343, 20.772], [9.618, 1.115, 20.827]]}, "structure_after_r2SCAN": {"cell_angstrom": [10.5, 10.5, 30.0], "elements": "O Si O O O Si Si Si Si O O Si O O Si O O Si O O O Si O O O O O Si Si Si O O O O O Si O Si O Si O O O Si Si O O O Si Si O O Si O Si O O O O O O Si O O Si O O O O O O Si Hf O O Hf O Hf O Hf O O Hf O Hf O O O O O Hf Hf Hf O O Hf O O O Hf O Hf O Hf O O O O Hf Hf Hf Hf O Hf O O O Hf O O O O O Hf O Hf O O O O Hf O O O O Hf O O O O O Hf O O O O O O W O Pm O Pm Pm O O O O Pm O O W Pm O Pm O O", "tags": "00010110100001111010110111100011010001011100000110011110100001100101011122221121112222111111222122112222111122111222211221212211111221112122221111111111111111111111111", "positions_angstrom": [[9.705, 2.914, 5.401], [5.353, 4.503, 6.812], [2.316, 9.972, 5.926], [5.712, 3.764, 10.739], [0.91, 6.389, 7.741], [6.049, 1.183, 12.936], [6.949, 10.063, 10.726], [0.956, 6.766, 6.142], [0.319, 6.886, 11.176], [6.154, 0.969, 8.007], [7.594, 1.298, 5.839], [10.492, 2.656, 8.551], [0.578, 3.699, 7.456], [7.696, 8.706, 10.296], [4.433, 2.74, 10.94], [1.396, 7.298, 10.031], [1.876, 9.996, 10.646], [9.18, 1.547, 6.178], [5.468, 10.04, 10.086], [6.654, 5.392, 6.432], [9.327, 6.713, 10.53], [1.831, 9.15, 12.059], [1.204, 1.643, 8.929], [1.843, 8.759, 15.742], [5.557, 7.541, 12.636], [4.813, 1.634, 12.037], [9.426, 1.769, 12.248], [7.882, 5.614, 7.438], [3.874, 9.891, 6.462], [2.011, 6.292, 8.927], [6.759, 10.258, 12.356], [6.665, 6.201, 10.199], [5.508, 2.968, 6.295], [1.022, 5.517, 11.824], [10.183, 0.298, 5.828], [0.75, 9.684, 6.391], [4.953, 0.424, 5.76], [7.914, 7.186, 9.78], [9.308, 1.839, 7.776], [2.446, 4.884, 11.203], [1.833, 10.018, 13.479], [3.029, 3.394, 11.483], [0.666, 5.363, 5.319], [6.073, 1.426, 6.442], [3.725, 6.947, 6.624], [9.153, 5.271, 6.593], [5.13, 4.514, 8.433], [2.168, 4.843, 9.588], [9.179, 1.513, 10.697], [10.303, 4.247, 6.134], [4.221, 5.457, 6.167], [9.71, 2.898, 9.961], [0.927, 0.087, 9.409], [7.733, 2.395, 15.437], [6.293, 4.732, 9.57], [3.804, 10.355, 8.026], [9.191, 4.215, 13.935], [2.442, 7.147, 5.688], [4.506, 8.368, 6.387], [0.769, 9.697, 8.024], [0.193, 8.203, 5.925], [4.103, 6.966, 12.632], [10.013, 0.209, 10.185], [7.91, 7.113, 8.088], [4.909, 0.551, 8.976], [0.425, 8.211, 12.173], [7.689, 4.542, 8.659], [4.218, 1.881, 9.587], [3.37, 6.848, 8.221], [2.661, 0.701, 15.796], [7.668, 0.981, 10.353], [2.752, 9.85, 14.91], [1.329, 6.131, 23.682], [1.321, 2.129, 22.114], [1.329, 4.654, 22.298], [4.827, 0.877, 23.694], [3.062, 0.791, 20.207], [6.614, 9.462, 18.365], [3.079, 4.981, 24.114], [1.331, 1.848, 20.015], [6.561, 10.02, 16.522], [4.868, 5.442, 18.79], [6.577, 3.54, 22.588], [6.579, -0.271, 24.12], [1.326, 0.874, 23.693], [8.325, 9.908, 22.299], [6.58, 8.505, 20.423], [9.916, -0.192, 16.781], [3.076, 8.476, 20.409], [8.321, 5.704, 18.124], [1.67, 6.971, 16.666], [4.653, 1.988, 19.957], [8.328, 6.13, 23.684], [4.824, 7.378, 22.106], [1.327, 9.909, 22.292], [6.704, 4.549, 18.675], [3.076, 2.171, 24.068], [8.322, 2.13, 22.108], [10.139, 4.047, 16.609], [9.919, 9.858, 18.726], [6.58, 7.42, 24.062], [8.326, 0.879, 23.692], [4.828, 9.905, 22.305], [3.077, 3.539, 22.592], [10.114, 8.532, 20.413], [5.278, 0.513, 18.732], [4.361, 2.932, 18.22], [6.098, 4.409, 16.735], [6.577, 8.792, 22.59], [10.076, 8.795, 22.578], [3.063, 4.543, 18.731], [10.06, 4.449, 18.523], [1.332, 5.72, 18.287], [4.828, 6.125, 23.689], [3.071, 7.423, 24.059], [10.07, 2.175, 24.07], [8.323, 7.38, 22.099], [1.298, 7.117, 20.002], [3.068, 3.337, 20.453], [10.078, 4.985, 24.112], [4.826, 4.654, 22.299], [8.34, 3.169, 18.489], [10.078, 7.426, 24.049], [4.86, 7.08, 20.014], [4.824, 2.126, 22.109], [3.076, 8.791, 22.584], [10.062, 5.987, 20.061], [3.317, 5.508, 16.622], [8.035, 0.348, 18.995], [8.414, 8.378, 18.365], [8.377, 7.125, 19.948], [10.078, -0.269, 24.11], [6.578, 4.979, 24.112], [1.285, 8.248, 18.273], [1.364, 3.16, 18.442], [8.453, 1.97, 20.056], [3.073, -0.272, 24.113], [10.021, 1.365, 14.588], [8.327, 4.658, 22.296], [1.33, 7.38, 22.095], [6.574, 2.171, 24.063], [10.075, 3.542, 22.593], [6.752, 5.941, 20.199], [1.197, 0.53, 18.43], [5.606, 0.72, 14.372], [6.511, 3.029, 20.312], [4.736, 3.597, 14.742], [8.349, 7.9, 14.711], [8.756, 2.508, 13.935], [3.045, 8.148, 12.26], [8.528, 5.728, 15.613], [3.801, 6.13, 14.069], [5.701, 1.738, 16.343], [10.087, 9.152, 14.88], [10.1, 3.282, 20.399], [10.53, 6.845, 15.79], [4.103, 9.132, 14.826], [6.165, 6.335, 15.136], [0.714, 1.794, 16.506], [7.132, 2.37, 12.94], [3.699, 5.853, 11.503], [4.777, 5.206, 15.428], [6.247, 8.774, 14.406], [4.931, 8.216, 18.346], [3.158, 9.79, 18.511], [2.979, 5.984, 20.196], [10.103, 0.764, 20.272]]}, "notes_on_the_results": {"known_limit": "Where our DFT code holds a lanthanide's 4f shell in the core, it uses pslibrary's PAW files with an added f projector. That projector was set by agreement with VASP, so a repeat in VASP isn't wholly independent. "}, "run_times": ["melt and quench of 2 cells with the learned potential PET-MAD, 64 runs (167 atoms): 3,200 to 5,192 s each on 4 vCPUs (AMD EPYC, Intel Xeon).", "r²SCAN relaxation in our DFT code, 128 runs (167 atoms): 168 to 844 s each on 16 vCPUs (AMD EPYC, Intel Xeon).", "HSE06 single point in our DFT code, 4 runs (167 atoms): 476 to 1,114 s each on 16 vCPUs (AMD EPYC, Intel Xeon)."]}